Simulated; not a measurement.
{"formula": "ZrO2", "space_group": "P2_1/c", "property": "core-level binding energy in X-ray photoemission", "of": {"line": "Zr 3d5/2"}, "method": {"name": "HSE06 without the valence electrons' spin–orbit coupling, with a core electron taken out of one atom in a supercell of 48 atoms, and the valence electrons relaxed (ΔSCF)", "program": "dft", "known_error": "In our tests without moments, this calculation in HSE06 put 15 measured lines of elements past Ti too low by 0.4 to 2.8 eV, so only differences between one element's crystals should be set against measurements."}, "notes": ["The hole leaves the supercell charged. The DFT code adds 0.52 eV for its periodic images, with the electrons' permittivity of 4.6 to 5.0 that it gives in r²SCAN.", "Counted from the valence band's top, an energy tells as much of that top as of the atom's charge, and a spectrum that is counted from the Fermi level would lie higher.", "The energies are the calculation's own, with no measured line to set their scale. In the supercell, the DFT code's search for a lower state of the electrons was off. Satellites, vibrations and surfaces are left out.", "The remaining notes are on the crystal's structure and ground state.", "The gap in r²SCAN is typically 20 to 30% too narrow, by our tests."], "structure": {"cell": {"a": 5.154, "b": 5.225, "c": 5.332, "beta": 99.41}, "sites": [["Zr", "4e", 0.2239, 0.0422, 0.2903], ["O", "4e", 0.0503, 0.7427, 0.5222], ["O", "4e", 0.4313, 0.1674, 0.6551]], "relaxed_in": "r²SCAN", "starting_structure": "a measured one from the Crystallography Open Database"}, "values": {"binding_energy_from_the_valence_band_top_eV": 178.05, "counted_from": "the valence band's top"}, "ground_state": {"method": "r²SCAN", "program": "dft", "energy_above_hull_meV_per_atom": 0, "magnetic_order": "none"}, "notes_on_the_results": {"notes": ["The same calculation in plain r²SCAN gives 179.91 eV. Part of that difference is the core's own, and alike in all of the element's crystals."]}, "run_times": {"this_property": ["HSE06 single point (12 atoms, 32 k-points): 9 s on 16 vCPUs (AMD EPYC).", "r²SCAN DFPT permittivity and Born charges with their ground state (12 atoms, 72 k-points, further k-points of its own for the field's response): 9 s on 16 vCPUs (Intel Xeon).", "pydefect, image-charge correction: 2 s on 4 vCPUs (Intel Xeon).", "HSE06 ΔSCF core-level binding energy from a ground state and a spin-polarised core-hole run (48 atoms, 2×2×2 k-mesh): 15 min on 16 vCPUs (AMD EPYC).", "r²SCAN single point (12 atoms, 32 k-points): 4 s on 4 vCPUs (AMD EPYC).", "r²SCAN ΔSCF core-level binding energy from a ground state and a spin-polarised core-hole run (48 atoms, 2×2×2 k-mesh): 37 s on 16 vCPUs (AMD EPYC).", "Together these used 4.4 vCPU-hours."]}}